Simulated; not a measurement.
{"formula": "Ca6RhAu2", "space_group": "P-62m", "property": "Mössbauer parameters", "of": {"nucleus": "197Au"}, "method": {"name": "r²SCAN", "program": "dft", "known_error": "Those of linear gold(I) were 11 to 38% too small, and those of square-planar gold(III) up to 1.9 mm/s off, most of all where the measured one is near zero."}, "notes": ["Spin–orbit coupling is left out, which can move the gradients at and beside Au. In our tests it moved some heavy elements' by next to nothing, and Bi's in Bi₂Se₃ by over half.", "The line was fitted to shifts from −1.47 to +2.45 mm/s, so one outside that range may be further off."], "values": {"sites": {"Au": {"isomer_shift_mm_per_s": null, "quadrupole_splitting_mm_per_s": 0.16, "Vzz_1e21_V_per_m2": 1.54, "asymmetry": 0, "Vzz_axis": "along c"}}}, "structure": {"cell": {"a": 8.051, "c": 4.354}, "sites": [["Ca", "3f", 0.4063, 0, 0], ["Ca", "3g", 0.7529, 0, 0.5], ["Rh", "1a", 0, 0, 0], ["Au", "2d", "1/3", "2/3", 0.5]], "relaxed_in": "r²SCAN", "starting_structure": "a guess, made by putting other elements into another crystal's structure, and relaxing or resizing it with learned potentials"}, "ground_state": {"method": "r²SCAN", "program": "dft", "energy_above_hull_meV_per_atom": 0, "magnetic_order": "none"}, "notes_on_the_results": {"notes": ["The parameters are for atoms at rest. Velocities are for the γ ray of 77.3 keV. The splitting has the sign of eQVzz, for the ground level's tabulated quadrupole moment Q of +547 mb (Stone, IAEA, INDC(NDS)-0833, 2021).", "At Au the isomer shift comes out as +6.80 mm/s.", "At Au, a coarser mesh of k-points changes the quadrupole splitting by 0.02 mm/s.", "By Löwdin's projections in the DFT code, Au's d orbitals hold 9.70 electrons, and dxy + dx²−y² − (dxz + dyz)/2 − dz² is −0.02, with z along the axis of Vzz. These counts move charge from anions to cations, so they compare only between sites with like neighbours, and to about 0.03 electron. A positive imbalance makes Vzz more positive, but uneven p orbitals, which aren't counted, often outweigh it.", "The isomer shift is against a source in Pt, from the density at the nucleus by a straight line that is fitted to the measured shifts of 12 sites. It misses those by nearly a fifth of their range, so the shift isn't given as a value."]}, "run_times": {"this_property": ["r²SCAN single point with electric field gradients (9 atoms, 1,900 k-points): 95 s on 4 vCPUs (Intel Xeon).", "r²SCAN single point with electric field gradients on a coarser k-mesh as a check (9 atoms, 960 k-points): 75 s on 4 vCPUs (Intel Xeon).", "r²SCAN single point (9 atoms, 432 k-points): 34 s on 4 vCPUs (AMD EPYC).", "Together these used 14 vCPU-minutes."]}}